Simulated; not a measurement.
{"formula": "Na2MnGe2Se6", "space_group": "I4/mcm", "property": "the gap and the moments in a hybrid functional", "method": {"name": "a hybrid functional, starting from the crystal as relaxed in r²SCAN+rVV10", "program": "dft", "settings": {"hybrid": "r2SCANh"}, "run_in": "r²SCANh", "as_run": ["The DFT code calculated the crystal as relaxed in r²SCAN+rVV10, with no atom moved and in its magnetic order, in r²SCANh, which has 10% exact exchange at every range, with the rest of exchange and correlation from r²SCAN."], "in_general": "Bands and any moments are made self-consistent in the hybrid from the ground state's magnetic order, with atoms held and without spin–orbit coupling. The less a crystal screens, the more exact exchange it needs. In our tests against 125 nonmagnetic solids' measured gaps, HSE06 was mostly nearer where PBE0 gave under 5 eV, which averaged 0.5 too wide. PBE0 was nearer above. Beyond 6.5 eV both fell short. The DFT code gives the levels and the moments, and our own scripts find the band edges among them."}, "notes": ["The DFT code calculated the crystal as relaxed in r²SCAN+rVV10, with no atom moved and in its magnetic order, in r²SCANh, which has 10% exact exchange at every range, with the rest of exchange and correlation from r²SCAN."], "structure": {"cell": {"a": 7.745, "c": 18.98}, "sites": [["Na", "8f", 0, 0, 0.1116], ["Mn", "4b", 0, 0.5, 0.25], ["Ge", "8g", 0, 0.5, 0.0848], ["Se", "8h", 0.1639, 0.6639, 0], ["Se", "16l", 0.1712, 0.6712, 0.3411]], "relaxed_in": "r²SCAN+rVV10", "starting_structure": "a measured one from the Crystallography Open Database"}, "values": {"band_gap_by_r²SCANh_in_eV": 2.27}, "notes_on_the_results": {"notes": ["Band gap (r²SCANh): 2.27 eV, indirect. The least direct gap is 2.31 eV. That is in the zone of the magnetic cell, which is twice as large as the crystal's primitive cell and folds its bands. r²SCAN+rVV10's own gap is 1.57 eV, and its least direct gap is 1.60 eV.", "Moments in r²SCANh: Mn 4.37 (4.29 before) μB, with a net moment of 0.00 μB per formula unit."]}, "run_times": {"this_calculation": ["r²SCANh single point with band energies (44 atoms, 9 k-points, bands at 2 k-points, spin-polarised): 82 s on 32 vCPUs (AMD EPYC)."]}}